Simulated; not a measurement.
{"formula": "PbO", "space_group": "Pmn2_1", "property": "refractive index and optical absorption", "method": {"name": "r²SCAN+rVV10 by independent particles, moved to HSE06's gap, without excitons, local fields, phonons or spin–orbit coupling", "program": "dft", "known_error": "In our tests on 54 crystals with direct gaps over 1.2 eV, it missed the refractive index measured below the gap by 3% on average, while Abbe numbers were about a quarter too high, and absorption near the edge was often only half the measured."}, "notes": ["Local fields would lower the index and the absorption most for light polarised perpendicular to its layers. In our tests on four layered semiconductors, that index less the one within the layers was 0.2 to 0.6 too high, so a large birefringence may be half the real one, and a small one many times too small or of the wrong sign. If p, d or f levels of Pb form a band edge, spin–orbit coupling mixes them, which can shrink the spread between polarisations.", "The onsets share the error of HSE06's gap. In our tests on 56 compounds of Tl, Pb or Bi, HSE06 without spin–orbit coupling missed the measured gap by 0.5 eV on average, and was usually too wide.", "Coordinates of k are in the reciprocal axes of the conventional cell.", "The remaining notes are on the crystal's structure and ground state.", "The gap in r²SCAN+rVV10 is typically 20 to 30% too narrow, by our tests.", "With spin–orbit coupling a gap in r²SCAN+rVV10 is usually too narrow, so it needn't be nearer the real one than the gap without."], "caution": "Some of these results are doubtful; see the notes after them.", "structure": {"cell": {"a": 3.489, "b": 6.042, "c": 3.567}, "sites": [["Pb", "2a", 0, 0.2292, 0], ["O", "2a", 0, 0.8657, 0.0882]], "relaxed_in": "r²SCAN+rVV10", "starting_structure": "a calculated one from the Alexandria database"}, "values": {"refractive_index_at_long_wavelengths": 2.54, "electronic_permittivity": 6.43, "refractive_index_at_589_nm": 2.73, "refractive_index_at_589_nm_by_polarisation": {"along a": 2.82, "along b": 2.61, "along c": 2.77}, "birefringence_at_long_wavelengths": 0.143, "birefringence_at_589_nm": 0.206, "abbe_number": 8.9, "onset_of_direct_absorption_at_1_per_μm_eV": 2.87, "onset_above_band_gap_eV": 0.29, "onset_of_direct_absorption_at_10_per_μm_eV": 3.21, "direct_absorption_at_589_nm_per_μm": 0, "efficiency_of_an_ideal_solar_cell_0.5_μm_thick_by_direct_absorption_percent": 5.5}, "measured": ["Measured on PbO (litharge, P4/nmm): refractive index 2.61 (average index, visible).", "Measured on PbO (litharge, P4/nmm): refractive index 2.67 (at 670.8 nm, in the basal plane).", "Measured on PbO (litharge, P4/nmm): refractive index 2.535 (at 671 nm, along c, lithium line).", "Measured on PbO (phase not stated): refractive index 2.51 (at 590 nm).", "Measured on PbO (tetragonal (litharge)): refractive index 2.665 (single crystal, at 670.8 nm, in the basal plane, 298 K).", "Measured on PbO (P4/nmm): refractive index 2.535 (at 671 nm, along c).", "Measured on PbO (litharge, P4/nmm): refractive index 2.61.", "Measured on PbO (red tetragonal, P4/nmm): refractive index 2.64 (single crystal, in the basal plane).", "Measured on PbO (litharge, P4/nmm): refractive index 2.535 (at 589 nm, along c).", "Measured on PbO (phase not stated): size of the birefringence 0.13.", "Measured on PbO (massicot, Pbcm): size of the birefringence 0.2."], "ground_state": {"method": "r²SCAN+rVV10", "program": "dft", "energy_above_hull_meV_per_atom": 35, "magnetic_order": "none"}, "notes_on_the_results": {"notes": ["Every transition is moved up by 0.52 eV, which makes the least direct gap 2.85 eV, as in HSE06. The band gap in HSE06 is 2.58 eV, and without phonons nothing is absorbed between the two.", "The transition across r²SCAN+rVV10's least direct gap, at a point near k = (0, 0.5, 0.37), is allowed: its Kane energy 2|p|²/m is 3.18 eV, as a mean over polarisations (0.00 along a, 0.00 along b and 9.6 along c).", "Some polarisation reaches 1 per μm at 2.85 eV, and at 3.25 eV all of them do, a spread of 0.40 eV. By axis, it is first reached at 2.90 eV along a, 3.25 eV along b and 2.85 eV along c.", "Up to 10 eV, the mean ε₂, smoothed by 0.1 eV, has peaks of 10 at 4.6 eV, 6.8 at 7.2 eV and 5.3 at 8.9 eV.", "Sunlight (AM1.5G) offers 5.3 mA/cm² above the band gap of 2.58 eV, of which a film 500 nm thick on a mirror, with no reflection at its front, absorbs 2.6 by direct transitions. With only the radiative loss of a perfect absorber with that gap, a film's efficiency would be 5.5%.", "Spin–orbit coupling, which is left out, narrows the least direct gap by 0.21 eV, and may move the onsets by as much. The Abbe number would be lower, with the edge so near to blue light.", "The remaining notes are on the crystal's structure and ground state.", "The crystal lies 35 meV per atom above another structure of this formula, a measured one (COD 9012701) in space group P4/nmm."]}, "run_times": {"this_property": ["HSE06 single point with band energies (4 atoms, 128 k-points, bands at 7 k-points): 13 s on 16 vCPUs (AMD EPYC).", "r²SCAN+rVV10 single point with independent-particle optics, 2 runs (4 atoms, 216 k-points): 7 s (1 k-point for the optics, 8 empty bands) and 24 s (16 empty bands, k·p interpolation between the k-points) on 4 vCPUs (AMD EPYC).", "Together these used 5.5 vCPU-minutes."]}}